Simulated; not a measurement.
{"formula": "CsLuAgSe3", "space_group": "Cmcm", "property": "relaxed structure and formation energy", "method": {"name": "r²SCAN+rVV10", "program": "dft"}, "notes": ["A learned potential took the relaxation's first steps, and DFT finished it. No distortion of lower symmetry was looked for, except any that an order of spins or orbitals brings, so the crystal may be unstable against one.", "The hull is built from a list of measured and predicted phases of these elements, in the same method. Most of those were relaxed by a learned potential and then loosely by DFT, which in a few left the potential's cell as it was.", "In our tests the cohesive energies of 22 transition metals missed by 0.4 eV per atom on average, and a compound carries its elements' errors in proportion.", "The states at the Fermi level are averaged over about 0.1 eV.", "A label such as Se1 counts that element's sites, in the structure's order.", "The formation energy is relative to bcc Cs, fcc Ag, hcp Lu (ferromagnetic in r²SCAN+rVV10, unlike the real metal; the moments lower that metal by about 25 meV per Lu atom) and trigonal Se.", "Our list of phases has no other structure of this formula, so none was compared."], "structure": {"cell": {"a": 4.021, "b": 16.068, "c": 10.677}, "sites": [["Cs", "4c", 0, 0.2523, 0.25], ["Ag", "4c", 0, 0.5416, 0.25], ["Lu", "4a", 0, 0, 0], ["Se", "4c", 0, 0.9381, 0.25], ["Se", "8f", 0, 0.3804, 0.5397]], "relaxed_in": "r²SCAN+rVV10", "before_relaxation": {"source": "a calculated one from the Open Quantum Materials Database", "space_group": "Cmcm", "cell": {"a": 4.078, "b": 16.302, "c": 10.695}, "sites": [["Cs", "4c", 0, 0.2499, 0.25], ["Ag", "4c", 0, 0.5388, 0.25], ["Lu", "4a", 0, 0, 0], ["Se", "4c", 0, 0.9353, 0.25], ["Se", "8f", 0, 0.3815, 0.5396]]}}, "values": {"formation_energy_eV_per_atom": -1.285, "energy_above_hull_meV_per_atom": 73, "cohesive_energy_eV_per_atom": 4.06, "band_gap_eV": 0.0, "states_at_fermi_level_per_eV_per_atom": 0.71, "unenhanced_sommerfeld_coefficient_mJ_per_K2_per_mol_of_atoms": 1.67, "density_g_per_cm3": 6.28, "volume_Å3_per_atom": 28.74, "magnetic_order": "none", "dimensions_of_bonding": 3, "is_polar": false, "nearest_neighbours_Å": {"Ag–Se": 2.57, "Lu–Se": 2.81, "Cs–Se": 3.6}, "neighbours": {"Cs": "8 Se (2 at 3.60, 4 at 3.69 and 2 at 3.71 Å)", "Ag": "4 Se (2 at 2.57 and 2 at 2.61 Å) and 4 Lu at 3.41 Å [AgSe₄ tetrahedron, angles 101 to 122°]", "Lu": "6 Se (4 at 2.81 and 2 at 2.85 Å) and 4 Ag at 3.41 Å [LuSe₆ octahedron, angles 84 to 96°]", "Se1": "2 Ag at 2.61 Å, 2 Lu at 2.85 Å and 2 Cs at 3.60 Å", "Se2": "1 Ag at 2.57 Å, 2 Lu at 2.81 Å and 3 Cs (2 at 3.69 and 1 at 3.71 Å)"}, "shortest_distances_of_other_pairs_Å": {"Cs–Ag": 3.94}, "lowest_mixture_of_other_formulas": [{"formula": "CsLu3Se5", "space_group": "Pnma", "share_of_atoms": 0.438, "formation_energy_eV_per_atom": -2.071, "structure_is_by_analogy": true}, {"formula": "CsAg3Se2", "space_group": "C2/m", "share_of_atoms": 0.333, "formation_energy_eV_per_atom": -0.534, "structure_is_from": "the Materials Project"}, {"formula": "Cs2Se5", "space_group": "P2_12_12_1", "share_of_atoms": 0.146, "formation_energy_eV_per_atom": -0.75, "structure_is_from": "the Materials Project"}, {"formula": "CsLuSe2", "space_group": "P6_3/mmc", "share_of_atoms": 0.083, "formation_energy_eV_per_atom": -1.973, "structure_is_by_analogy": true}], "energy_above_that_mixture_meV_per_atom": 73}, "notes_on_the_results": {"notes": ["Through its 4 Se, Ag shares edges with 4 Lu, and corners with 2 Ag (Ag–Se–Ag 101°). Through its 6 Se, Lu shares edges with 4 Ag and 2 Lu, and corners with 2 Lu (Lu–Se–Lu 139°). That count leaves out Cs.", "No lower state came from starting with parallel spins."], "on_the_method": {"known_error": "On compounds with a large volume per atom in our tests, it missed measured formation enthalpies by 0.06 eV per atom and volumes by 1.7% on average. Its competing phases and elements may have used any of our builds. Put on one zero, their energies agreed within 0.13 meV per atom in nine of ten, but about one magnetic run in fifty ended in another state."}}, "run_times": {"relaxation_and_ground_state": ["The learned potential PET-MAD, first guess at the structure, which DFT may not use (12 atoms): 9 s on 4 vCPUs (Intel Xeon).", "r²SCAN+rVV10 single point, 2 runs (12 atoms): 28 s (120 k-points, light settings) and 50 s (48 k-points, spin-polarised) on 4 vCPUs (Intel Xeon).", "r²SCAN+rVV10 single point, 3 runs (12 atoms): from 14 s (120 k-points, spin-polarised, light settings) to 25 s (270 k-points) on 16 vCPUs (Intel Xeon), summing to 58 s.", "r²SCAN+rVV10 relaxation (12 atoms, 120 k-points, 5 steps): 25 s on 16 vCPUs (Intel Xeon).", "r²SCAN+rVV10 single point with band energies (12 atoms, 144 k-points, bands at 133 k-points): 27 s on 16 vCPUs (Intel Xeon).", "Together these used 35 vCPU-minutes."]}}